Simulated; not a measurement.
{"formula": "AlSBr", "space_group": "Pca2_1", "property": "band gap", "method": {"name": "HSE06, without phonons or spin–orbit coupling, but for the values that name the coupling", "program": "dft", "known_error": "In our tests on crystals other than halides to which it gave 4 to 6 eV, HSE06 missed 14 measured band gaps by 0.4 eV on average, nearly always too narrow, and 28 edges of absorption by as much, either way."}, "notes": ["HSE06's band edges were sought on its k-mesh, at points where the ground state's bands lie at or near their edges, and where its own levels pointed to a narrower gap. So a place that symmetry doesn't fix is usually taken from those bands, and is only rough.", "The change that spin–orbit coupling makes to the gap is from HSE06 made self-consistent with it.", "Coordinates of k are in the reciprocal axes of the conventional cell."], "caution": "The crystal's structure or ground state is in some doubt; see the notes after the results.", "structure": {"cell": {"a": 6.411, "b": 8.178, "c": 6.022}, "sites": [["Al", "4a", 0.0811, 0.1233, 0], ["S", "4a", 0.0811, 0.1095, 0.3804], ["Br", "4a", 0.0554, 0.6397, 0.3839]], "relaxed_in": "r²SCAN+rVV10", "starting_structure": "a calculated one, made by putting other elements into a structure from the Materials Project or the Crystallography Open Database and relaxing it with the learned potential PET-OMat"}, "values": {"band_gap_eV": 4.95, "gap_type": "indirect", "valence_top_at": "near k = (0.27, 0.5, 0)", "conduction_bottom_at": "near k = (0, 0.02, 0.4)", "least_direct_gap_eV": 5.03, "least_direct_gap_at": "Γ", "band_gap_with_spin_orbit_eV": 4.81, "least_direct_gap_with_spin_orbit_eV": 4.9}, "ground_state": {"method": "r²SCAN+rVV10", "program": "dft", "energy_above_hull_meV_per_atom": 0, "band_gap_eV": 4.3, "magnetic_order": "none"}, "notes_on_the_results": {"notes": ["The remaining notes are on the crystal's structure and ground state.", "The crystal's relaxation moved far from the starting structure."]}, "run_times": {"this_property": ["HSE06 single point with band energies (12 atoms, 3×3×3 k-mesh, bands at 11 k-points): 17 s on 16 vCPUs (AMD EPYC).", "r²SCAN+SOC single point with band energies (12 atoms, 24 k-points, with a search for the band edges over many further k-points): 10 s on 16 vCPUs (AMD EPYC).", "HSE06+SOC single point with band energies (12 atoms, 3×3×3 k-mesh, bands at 4 k-points): 92 s on 16 vCPUs (AMD EPYC).", "r²SCAN single point, 2 runs (12 atoms): 9 s (36 k-points) and 17 s (120 k-points) on 4 vCPUs.", "r²SCAN single point with band energies (12 atoms, 36 k-points, bands at 56 k-points): 7 s on 16 vCPUs (AMD EPYC).", "r²SCAN single point with band energies, 2 runs (12 atoms, 36 k-points): 17 s (bands at 30 k-points) and 23 s (bands at 51 k-points) on 4 vCPUs (Intel Xeon).", "Together these used 38 vCPU-minutes."]}}